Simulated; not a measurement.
{"formula": "La3In", "space_group": "Pm-3m", "property": "electron–phonon coupling and superconductivity", "method": {"name": "An attempt at harmonic phonons and their coupling to the electrons by linear response in r²SCAN, without spin–orbit coupling, and then at the isotropic Eliashberg equations, with an assumed μ* of 0.13, the conventional value (arXiv:cond-mat/9604124), which we take at the phonons' root mean square energy", "program": "dft", "known_error": "In our tests on 39 superconductors it gave 0.3 to 5.5 times the measured transition temperature, and typically 1.3 times, on 20 its λ was typically 1.5 times the value inferred from experiment, and a few metals that hardly superconduct, or don't, got transitions of up to 12 K."}, "notes": ["The remaining notes are on the crystal's structure and ground state.", "A real form can lie above another if it is made at high pressure or temperature. DFT can also misrank two forms, as r²SCAN puts rutile above anatase, and hcp Co above bcc."], "caution": "Some of these results are doubtful; see the notes after them.", "structure": {"cell": {"a": 5.081}, "sites": [["La", "3c", 0, 0.5, 0.5], ["In", "1a", 0, 0, 0]], "relaxed_in": "r²SCAN", "starting_structure": "a measured one from the Crystallography Open Database"}, "values": {"electron_phonon_coupling_lambda": null, "superconducting_temperature_K": null}, "measured": ["The measured electron–phonon coupling is 1.13, by McMillan's formula, from the critical temperature, on a single crystal (Tu et al., arXiv:2410.10443, 2024).", "The measured superconducting critical temperature is about 9.4 K, at the onset, by magnetic susceptibility, on a single crystal (Tu et al., arXiv:2410.10443, 2024).", "The coupling isn't measured directly. It is fitted to a tunnelling spectrum, or worked out from the critical temperature with an assumed Coulomb repulsion."], "ground_state": {"method": "r²SCAN", "program": "dft", "energy_above_hull_meV_per_atom": 6, "magnetic_order": "ferromagnetic", "kind_of_order_is_decided_in_this_method": false}, "notes_on_the_results": {"notes": ["No value is given. The ground state has moments, which a run in PBEsol didn't keep, and this calculation is of the crystal without them.", "The run's numbers follow all the same. They may be far off.", "The DFT code relaxed the crystal again in r²SCAN, where its volume is 0.5% smaller. Linear response gave its harmonic phonons and their coupling to the electrons, on a mesh that stands for a supercell 15 Å wide. The electrons' smearing of 0.4 eV, with which the phonons were calculated, can hide a weak charge-density wave. For the sums over the Fermi surface, the phonons and their coupling were interpolated onto a much denser mesh.", "Coupling: λ = 3.46, with 1.91 states per eV per atom at r²SCAN's Fermi level. The density of states is averaged over much less than 0.1 eV, and a mean over that range differs from it. The phonons that couple have a logarithmic mean of 5.5 meV and a root mean square of 6.4 meV, so λ⟨ω²⟩ = 142 meV². That product goes inversely as the mass of the atoms that move, so it weighs light atoms most, and compares the strength of scattering only between crystals of like masses. The highest phonon is 13.0 meV.", "Phonons under 5.6 meV give half of λ. By wavevector, the 41% of the zone that couples most strongly gives half. The three lowest of the 12 branches give 54%. By the atoms that move, La gives 3.17 and In gives 0.29.", "Transition: the isotropic Eliashberg equations give 15.6 K with an assumed repulsion of μ* = 0.13 at the phonons' root mean square energy, 16.9 K with 0.10 and 14.4 K with 0.16. McMillan's formula gives 11.6 K, and Allen and Dynes's 15.5 K.", "The anisotropic equations, which let the gap vary over the Fermi surface as it can in a clean crystal, and follow the density of states away from the Fermi level, give 15.5 K. At a quarter of that temperature, the middle 90% of the states at the Fermi level have gaps of 3.45 to 4.17 meV, a spread of 18% of their mean.", "The coupling makes the electrons 1 + λ = 4.46 times as heavy, and with that their heat capacity over the temperature is γ = 80.31 mJ/(mol K²) per formula unit. The bands alone give a plasma energy of E = 3.9 eV and a Fermi speed of v = 0.32 × 10⁶ m/s, in the mean over directions. Without defects, the London penetration depth is then ħc√(1 + λ)/E = 107 nm. Mitrović's fit gives a superconducting gap of Δ = 3.65 meV for the isotropic transition, and so a coherence length of ħv/(πΔ(1 + λ)) = 4.06 nm.", "With an eighth of the points on the mesh for the Fermi surface, λ comes out within 1%, and the transition within 0.1 K. The full mesh's density of states is within 3% of the converged one. The phonons' own mesh wasn't refined. The phonons were calculated directly at none of the wavevectors that would double the primitive cell, so an instability there could be missed.", "Its λ is over 1.3, and one so large is often overstated. In our test, three compounds with one got about two to four times the λ that measurements give. The Fermi level lies on a narrow peak, where the density of states is 52% above its mean over about 0.2 eV either way. The smeared phonons don't feel that peak, and scattering would wash it out, so λ may be too high. Spin fluctuations are left out, and if they are strong here they would lower the transition, or remove it.", "The remaining notes are on the crystal's structure and ground state.", "The crystal lies 6 meV per atom above another structure of this formula, one built by analogy with a form of Pr₃In, in space group P6_3/mmc.", "The magnetic order is undecided, since the lowest states are too close to rank with confidence. DFT often gives a metal weak moments that the real one lacks, so this one's may not be real."]}, "run_times": {"this_property": ["r²SCAN single point (4 atoms, 5×5×5 k-mesh): 3 s on 4 vCPUs (AMD EPYC).", "r²SCAN relaxation (4 atoms, 500 k-points, 4 steps): 7 s on 4 vCPUs (AMD EPYC).", "r²SCAN relaxation (4 atoms, 13×13×13 k-mesh, 3 steps): 5 s on 16 vCPUs (AMD EPYC).", "r²SCAN DFPT electron–phonon coupling with its ground state, Boltzmann resistivity and Eliashberg equations (4 atoms, 9×9×9 k-mesh, 3×3×3 q-mesh, 20×20×20 fine k- and q-mesh): 3.4 min on 16 vCPUs (AMD EPYC).", "Together these used 57 vCPU-minutes."]}}